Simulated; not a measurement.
{"formula": "MnSb4Se7", "space_group": "Cm", "property": "relaxed structure and formation energy", "method": {"name": "r²SCAN+rVV10", "program": "dft", "known_error": "On layered crystals in our tests, it missed measured formation enthalpies by 0.08 eV per atom and volumes by 1.9% on average. Its competing phases and elements may have used any of our builds. Put on one zero, their energies agreed within 0.13 meV per atom in nine of ten, but about one magnetic run in fifty ended in another state."}, "notes": ["The values with spin–orbit coupling rest on a further run, with no atom moved and the spins started along c. All the others leave it out.", "The hull is built from a list of measured and predicted phases of these elements, in the same method. Most of those were relaxed by a learned potential and then loosely by DFT, which in a few left the potential's cell as it was.", "In our tests the cohesive energies of 22 transition metals missed by 0.4 eV per atom on average, and a compound carries its elements' errors in proportion.", "A label such as Sb1 counts that element's sites, in the structure's order.", "Our list of phases has no other structure of this formula, so none was compared.", "A non-collinear magnetic order, of which none was calculated, may be lower.", "Its gap is called direct or indirect in the zone of the magnetic cell, which is twice as large as the crystal's primitive cell and folds its bands.", "Without a U, the gap in r²SCAN+rVV10 of a compound with moments on an open d shell can be several times too narrow.", "With spin–orbit coupling a gap in r²SCAN+rVV10 is usually too narrow, so it needn't be nearer the real one than the gap without.", "r²SCAN+rVV10 can choose the wrong magnetic order, or give one to a crystal that really has none."], "caution": "Some of these results are doubtful; see the notes after them.", "values": {"formation_energy_eV_per_atom": -0.376, "energy_above_hull_meV_per_atom": 21, "cohesive_energy_eV_per_atom": 3.17, "band_gap_eV": 0.7, "gap_is_direct": true, "least_direct_gap_eV": 0.7, "density_g_per_cm3": 5.63, "volume_Å3_per_atom": 26.91, "magnetic_order": "antiferromagnetic", "kind_of_order_is_decided_in_this_method": true, "net_moment_μB_per_formula_unit": 0.0, "formation_energy_with_spin_orbit_eV_per_atom": -0.368, "band_gap_with_spin_orbit_eV": 0.54, "dimensions_of_bonding": 2, "is_polar": true, "nearest_neighbours_Å": {"Mn–Se": 2.6, "Sb–Se": 2.63}, "neighbours": {"Mn": "6 Se (1 at 2.60, 1 at 2.61 and 4 at 2.76 Å) [MnSe₆ octahedron, angles 85 to 95°]", "Sb1": "6 Se at 2.66 to 3.06 Å [SbSe₆ octahedron, uneven bonds, angles 84 to 101°]", "Sb2": "6 Se (3 at 2.63 to 2.74 and 3 at 3.10 to 3.24 Å)", "Sb3": "5 Se (1 at 2.65, 2 at 2.85 and 2 at 2.87 Å)", "Sb4": "5 Se (1 at 2.64, 2 at 2.73 and 2 at 3.14 Å) [1 more Se at 3.75 Å]", "Se1": "4 Sb (1 at 2.66, 2 at 2.87 and 1 at 3.24 Å)", "Se2": "1 Mn at 2.61 Å and 3 Sb (2 at 2.73 and 1 at 3.06 Å)", "Se3": "3 Sb (1 at 2.63 and 2 at 3.14 Å) and 2 Mn at 2.76 Å", "Se4": "3 Sb (1 at 2.65 and 2 at 2.81 Å)", "Se5": "3 Sb (1 at 2.64 and 2 at 3.10 Å) and 2 Mn at 2.76 Å", "Se6": "4 Sb (2 at 2.85 and 2 at 2.90 Å)", "Se7": "1 Mn at 2.60 Å and 2 Sb at 2.74 Å"}, "shortest_distances_of_other_pairs_Å": {"Mn–Sb": 3.78, "Sb–Sb": 3.93}, "lowest_mixture_of_other_formulas": [{"formula": "MnSb2Se4", "space_group": "C2/m", "share_of_atoms": 0.583, "formation_energy_eV_per_atom": -0.474, "structure_is_from": "the Materials Project"}, {"formula": "Sb2Se3", "space_group": "Pnma", "share_of_atoms": 0.417, "formation_energy_eV_per_atom": -0.289, "structure_is_from": "the Materials Project"}], "energy_above_that_mixture_meV_per_atom": 21}, "structure": {"cell": {"a": 13.279, "b": 4.002, "c": 12.517, "beta": 103.85}, "sites": [["Mn", "2a", 0, 0, 0], ["Sb", "2a", 0.1147, 0, 0.4419], ["Sb", "2a", 0.2627, 0, 0.8632], ["Sb", "2a", 0.4195, 0, 0.5733], ["Sb", "2a", 0.7468, 0, 0.1614], ["Se", "2a", 0.0771, 0, 0.6413], ["Se", "2a", 0.1196, 0, 0.1985], ["Se", "2a", 0.3836, 0, 0.0632], ["Se", "2a", 0.4634, 0, 0.3776], ["Se", "2a", 0.6294, 0, 0.9592], ["Se", "2a", 0.7768, 0, 0.4673], ["Se", "2a", 0.8795, 0, 0.803]], "relaxed_in": "r²SCAN+rVV10", "before_relaxation": {"source": "a calculated one from the Alexandria database", "space_group": "Cm", "cell": {"a": 13.422, "b": 4.045, "c": 12.787, "beta": 103}, "sites": [["Mn", "2a", 0, 0, 0], ["Sb", "2a", 0.1289, 0, 0.4411], ["Sb", "2a", 0.2651, 0, 0.864], ["Sb", "2a", 0.4313, 0, 0.5706], ["Sb", "2a", 0.7452, 0, 0.1559], ["Se", "2a", 0.0863, 0, 0.6383], ["Se", "2a", 0.1183, 0, 0.195], ["Se", "2a", 0.3839, 0, 0.0613], ["Se", "2a", 0.4789, 0, 0.3797], ["Se", "2a", 0.6289, 0, 0.9583], ["Se", "2a", 0.7905, 0, 0.4621], ["Se", "2a", 0.884, 0, 0.8071]]}}, "notes_on_the_results": {"notes": ["DFT reaches this structure both by itself and after a learned potential has taken the relaxation's first steps. No distortion of lower symmetry was looked for, except any that an order of spins or orbitals brings, so the crystal may be unstable against one.", "Through its 6 Se, Mn shares edges with 2 Mn and 6 Sb, and corners with 5 Sb. Through its 5 to 6 Se, each Sb shares edges with 0 to 3 Mn and 4 to 5 Sb, and corners with 0 to 2 Mn and 2 to 5 Sb (Sb–Se–Sb 109 to 158°).", "The strongest bonds, judged by their lengths, form layers, and the shortest contact between those is Sb–Se at 3.24 Å.", "The formation energy is relative to antiferromagnetic δ-Mn (lower in r²SCAN+rVV10 than its usual form), rhombohedral Sb and trigonal Se.", "Its band edges weren't searched for again with spin–orbit coupling, so its gap with that may be too wide."]}, "run_times": {"relaxation_and_ground_state": ["The learned potential PET-OMat, first guess at the structure, which DFT may not use (12 atoms): 10 s on 4 vCPUs (AMD EPYC).", "r²SCAN+rVV10 single point, 2 runs (12 atoms, 36 k-points, spin-polarised): 24 to 26 s each on 4 vCPUs (AMD EPYC).", "r²SCAN+rVV10 single point, 11 runs (spin-polarised): from 12 s (12 atoms, 80 k-points, light settings) to 30 s (24 atoms, 48 k-points, light settings) on 16 vCPUs (AMD EPYC), summing to 3.6 min.", "r²SCAN+rVV10 relaxation, 4 runs (spin-polarised): from 24 s (12 atoms, 36 k-points, 7 steps) to 68 s (24 atoms, 60 k-points, 5 steps) on 16 vCPUs (AMD EPYC), summing to 2.9 min.", "r²SCAN+rVV10 single point with band energies, 3 runs (24 atoms, spin-polarised): from 27 s (20 k-points, bands at 14 k-points) to 2.2 min (60 k-points, bands at 85 k-points) on 16 vCPUs (AMD EPYC), summing to 3.6 min.", "r²SCAN+rVV10+SOC single point with band energies (24 atoms, 20 k-points, bands at 14 k-points): 66 s on 16 vCPUs (AMD EPYC).", "Together these used 3.1 vCPU-hours."]}}